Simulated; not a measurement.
{"formula": "PdRhO3", "space_group": "Cmmm", "property": "electric field gradients and quadrupole couplings", "method": {"name": "r²SCAN", "program": "dft", "known_error": "In our tests on 74 crystals, none a known magnet or with a U, 83 quadrupole couplings lay typically 10% from the measured ones, but small ones can be far off, and in four salts with nearly degenerate d orbitals Fe's Mössbauer splittings were mostly 1.6 to 3 times too large."}, "notes": ["The gradients are for atoms at rest. Vzz is the tensor's principal value of largest size. A coupling is the size of eQVzz/h, for the isotope's tabulated quadrupole moment Q (Stone, IAEA, INDC(NDS)-0833, 2021). A site's number counts its element's sites in the structure's order.", "The gradients are those of the magnetic state, whose order, uneven filling of the orbitals or slight distortion can give a site a gradient or an asymmetry that the structure's symmetry forbids. Where it makes a site's atoms differ, the largest is given. An NQR line leaves out the hyperfine field of that order, which would split it.", "The remaining notes are on the crystal's structure and ground state.", "Without a U, r²SCAN can turn an insulating oxide or halide with moments into a metal.", "r²SCAN can give a metal moments that are too large, or that the real one lacks, and can choose the wrong order."], "caution": "Some of these results are doubtful; see the notes after them.", "values": {"sites": {"Pd1": {"Vzz_1e21_V_per_m2": null}, "Pd2": {"Vzz_1e21_V_per_m2": null}, "Rh": {"Vzz_1e21_V_per_m2": 12.8, "asymmetry": 0.21}, "O1": {"Vzz_1e21_V_per_m2": -3.19, "asymmetry": 0.07, "Vzz_axis": "along c", "isotope": "17O", "quadrupole_coupling_size_MHz": 1.98, "highest_NQR_line_MHz": 0.592}, "O2": {"Vzz_1e21_V_per_m2": -6.11, "asymmetry": 0.3, "Vzz_axis": "at 84° to its shortest bond (to Pd)", "isotope": "17O", "quadrupole_coupling_size_MHz": 3.78, "highest_NQR_line_MHz": 1.11}}}, "structure": {"cell": {"a": 7.304, "b": 9.996, "c": 3.066}, "sites": [["Pd", "2a", 0, 0, 0], ["Pd", "2b", 0.5, 0, 0], ["Rh", "4f", 0.25, 0.25, 0.5], ["O", "4j", 0, 0.1441, 0.5], ["O", "8p", 0.1883, 0.3642, 0]], "relaxed_in": "r²SCAN", "starting_structure": "a calculated one from the Alexandria database"}, "ground_state": {"method": "r²SCAN", "program": "dft", "energy_above_hull_meV_per_atom": 82, "magnetic_order": "antiferromagnetic"}, "notes_on_the_results": {"notes": ["In 10²¹ V/m², Vzz comes out as −19.6 (asymmetry 0.09) at Pd1 and −8.26 (asymmetry 0.93) at Pd2. That isn't given as a value, since it's what is left of large parts that cancel, on which our codes have disagreed.", "By Löwdin's projections, O1's p orbital along the axis of Vzz holds 1.66 electrons, and the two across it 1.60 each on average; O2's p orbital along the axis of Vzz holds 1.71 electrons, and the two across it 1.58 each on average. These counts move charge from anions to cations, so they compare only between sites with like neighbours, and to about 0.03 electron. In our tests an imbalance of under 0.2 electron followed the gradient poorly.", "At Rh, a coarser mesh of k-points may change the gradient by up to a quarter, or by 0.04 × 10²¹ V/m² where it is small.", "Where the asymmetry is near 1, Vzz's sign and axis say little."]}, "run_times": {"this_property": ["r²SCAN single point with electric field gradients, 2 runs (10 atoms, spin-polarised): 77 s (1,782 k-points) and 3.1 min (3,388 k-points) on 16 vCPUs (Intel Xeon).", "r²SCAN single point (10 atoms, 784 k-points, spin-polarised): 68 s on 16 vCPUs (Intel Xeon).", "Together these used 88 vCPU-minutes."]}}